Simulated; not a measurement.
{"formula": "Y2Ru3", "space_group": "Cmce", "property": "plasma frequency and Fermi velocity", "method": {"name": "r²SCAN", "program": "The DFT code and BoltzTraP2 26.3.1", "known_error": "In our tests on 28 metals, its plasma frequencies missed the measured ones by 13% in the median and were mostly too high, most of all in the magnets Fe and FeSn, at 1.7 and 2.6 times the measured."}, "notes": ["BoltzTraP2 interpolated the bands from 1190 irreducible k-points. The sums over the Fermi surface are at 300 K, without spin–orbit coupling. The plasma frequency is Drude's, unscreened. All electrons are taken to have one mean free path λ, which isn't calculated. Correlations that make electrons heavier are left out."], "values": {"plasma_frequency_eV": 2.5, "rms_fermi_velocity_1e5_m_per_s": 2.88, "resistivity_times_mean_free_path_1e-16_ohm_m2": 26.2, "lowest_plasma_frequency_eV": 1.1, "highest_plasma_frequency_eV": 3.15, "resistivity_times_mean_free_path_along_best_axis_1e-16_ohm_m2": 18.7, "resistivity_times_mean_free_path_along_worst_axis_1e-16_ohm_m2": 94.6}, "structure": {"cell": {"a": 5.868, "b": 9.54, "c": 7.139}, "sites": [["Y", "8f", 0, 0.1673, 0.4016], ["Ru", "4a", 0, 0, 0], ["Ru", "8e", 0.25, 0.4209, 0.25]], "relaxed_in": "r²SCAN", "starting_structure": "a calculated one from the Alexandria database"}, "ground_state": {"method": "r²SCAN", "program": "dft", "energy_above_hull_meV_per_atom": 61, "magnetic_order": "none"}, "notes_on_the_results": {"notes": ["The plasma frequency is 3.15 eV along a, 2.75 along c and 1.10 along b, with a root mean square of 2.50. On their own k-mesh, these sums have 0.57 states per eV and atom at the Fermi level.", "The resistivity times λ is 18.7 × 10⁻¹⁶ Ω m² along a, 19.8 along c and 94.6 along b, with a harmonic mean of 26.2."]}, "run_times": {"this_property": ["r²SCAN single point with band energies, 7 runs (10 atoms, 240 k-points): from 9 s (bands at 456 k-points) to 34 s (bands at 1,190 k-points) on 16 vCPUs (AMD EPYC), summing to 2.1 min.", "BoltzTraP2, band interpolation and Boltzmann transport, 4 runs (10 atoms, 8 bands): from 2 s (69 irreducible k-points) to 10 s (1,190 irreducible k-points) on 4 vCPUs (AMD EPYC), summing to 19 s.", "Together these used 35 vCPU-minutes."]}}